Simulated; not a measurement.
{"formula": "Hf4CuC3", "space_group": "P6_3/mmc", "property": "relaxed structure and formation energy", "method": {"name": "r²SCAN", "program": "dft", "known_error": "On alloys and other crystals with few anions or none in our tests, it missed measured formation enthalpies by 0.05 eV per atom and volumes by 1.5% on average. Its competing phases and elements may have used any of our builds. Put on one zero, their energies agreed within 0.13 meV per atom in nine of ten, but about one magnetic run in fifty ended in another state."}, "notes": ["A learned potential took the relaxation's first steps, and DFT finished it. No distortion of lower symmetry was looked for, except any that an order of spins or orbitals brings, so the crystal may be unstable against one.", "The values with spin–orbit coupling rest on a further run, with no atom moved. All the others leave it out.", "The hull is built from a list of measured and predicted phases of these elements, in the same method. Most of those were relaxed by a learned potential and then loosely by DFT, which in a few left the potential's cell as it was.", "In our tests the cohesive energies of 22 transition metals missed by 0.4 eV per atom on average, and a compound carries its elements' errors in proportion.", "The states at the Fermi level are averaged over about 0.1 eV.", "A label such as Hf1 counts that element's sites, in the structure's order.", "The formation energy is relative to hcp Hf, fcc Cu and graphite.", "Our list of phases has no other structure of this formula, so none was compared."], "values": {"formation_energy_eV_per_atom": -0.803, "energy_above_hull_meV_per_atom": 86, "cohesive_energy_eV_per_atom": 7.33, "band_gap_eV": 0.0, "states_at_fermi_level_per_eV_per_atom": 0.39, "unenhanced_sommerfeld_coefficient_mJ_per_K2_per_mol_of_atoms": 0.92, "density_g_per_cm3": 12.13, "volume_Å3_per_atom": 13.92, "magnetic_order": "none", "formation_energy_with_spin_orbit_eV_per_atom": -0.806, "band_gap_with_spin_orbit_eV": 0.0, "states_at_fermi_level_with_spin_orbit_per_eV_per_atom": 0.36, "dimensions_of_bonding": 3, "is_polar": false, "nearest_neighbours_Å": {"Hf–C": 2.25, "Hf–Cu": 2.77}, "neighbours": {"Hf1": "3 C at 2.25 Å, 3 Cu at 2.77 Å and 9 Hf (3 at 3.24 and 6 at 3.29 Å)", "Hf2": "6 C (3 at 2.30 and 3 at 2.37 Å) and 12 Hf (3 at 3.22, 3 at 3.24 and 6 at 3.29 Å) [HfC₆ octahedron]", "Cu": "6 Hf at 2.77 Å and 6 Cu at 3.29 Å", "C1": "6 Hf at 2.30 Å", "C2": "6 Hf (3 at 2.25 and 3 at 2.37 Å)"}, "lowest_mixture_of_other_formulas": [{"formula": "Hf6C5", "space_group": "C2/m", "share_of_atoms": 0.825, "formation_energy_eV_per_atom": -1.04, "structure_is_from": "Alexandria"}, {"formula": "Hf2Cu7", "space_group": "C2/m", "share_of_atoms": 0.116, "formation_energy_eV_per_atom": -0.168, "structure_is_by_analogy": true}, {"formula": "Hf7Cu10", "space_group": "Cmce", "share_of_atoms": 0.059, "formation_energy_eV_per_atom": -0.19, "structure_is_from": "the Materials Project"}], "energy_above_that_mixture_meV_per_atom": 86}, "structure": {"cell": {"a": 3.289, "c": 23.772}, "sites": [["Hf", "4e", 0, 0, 0.1651], ["Hf", "4f", "1/3", "2/3", 0.0547], ["Cu", "2c", "1/3", "2/3", 0.25], ["C", "2a", 0, 0, 0], ["C", "4f", "1/3", "2/3", 0.6145]], "relaxed_in": "r²SCAN", "before_relaxation": {"source": "a calculated one from the Open Quantum Materials Database", "space_group": "P6_3/mmc", "cell": {"a": 3.292, "c": 23.925}, "sites": [["Hf", "4e", 0, 0, 0.1643], ["Hf", "4f", "1/3", "2/3", 0.0544], ["Cu", "2c", "1/3", "2/3", 0.25], ["C", "2a", 0, 0, 0], ["C", "4f", "1/3", "2/3", 0.6141]]}}, "notes_on_the_results": {"notes": ["Through its 3 C, Hf1 shares edges with 3 Hf, and corners with 9 Hf (Hf–C–Hf 94 to 176°). Through its 6 C, Hf2 shares edges with 12 Hf, and corners with 6 Hf (Hf–C–Hf 176 to 180°). That count leaves out Cu.", "No lower state came from starting with parallel spins."]}, "run_times": {"relaxation_and_ground_state": ["The learned potential PET-MAD, first guess at the structure, which DFT may not use (16 atoms): 15 s on 4 vCPUs (AMD EPYC).", "r²SCAN single point, 4 runs (16 atoms): from 29 s (242 k-points, light settings) to 79 s (242 k-points, spin-polarised, light settings) on 4 vCPUs (Intel Xeon), summing to 3.3 min.", "r²SCAN single point (16 atoms, 675 k-points): 12 s on 16 vCPUs (Intel Xeon).", "r²SCAN relaxation (16 atoms, 242 k-points, 5 steps): 16 s on 16 vCPUs (Intel Xeon).", "r²SCAN single point with band energies (16 atoms, 288 k-points, bands at 106 k-points): 23 s on 16 vCPUs (Intel Xeon).", "r²SCAN single point with density of states (16 atoms, 162 k-points, 1,296-point k-mesh for the density of states): 19 s on 16 vCPUs (Intel Xeon).", "r²SCAN+SOC single point with density of states (16 atoms, 162 k-points, 1,296-point k-mesh for the density of states): 92 s on 16 vCPUs (Intel Xeon).", "Together these used 57 vCPU-minutes."]}}